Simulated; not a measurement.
{"formula": "CuNbSe2", "space_group": "P6_3mc", "property": "optical response and colour of a metal", "method": {"name": "r²SCAN", "program": "dft", "known_error": "In our tests on 21 metals, its reflectance near 633 nm missed the measured one by 4 percentage points in the median, but by 19 to 28 in copper, TiN and AuAl₂, and in an earlier test by 38 in VN."}, "notes": ["The spectrum is that of independent particles, without local fields or spin–orbit coupling. The free electrons' damping isn't calculated, but taken as 0.1 eV. The transitions between bands are smeared by 0.1 eV, and their lifetimes, which would smooth peaks and dips, are left out.", "A reflectance is a flat surface's at normal incidence, and the colour is that of its mirror reflection in daylight. They and ε are means over polarisations. The film is free-standing and has that mean ε, and the sunlight is AM1.5G. The sphere is far smaller than the wavelength, and a value for a range is a mean over photon energy. The dip is the lowest clear local minimum from 390 to 750 nm, and its place is only rough.", "r²SCAN puts the filled d bands of Cu too high, so any transitions from them begin too low, in a true metal by some tenths of an eV.", "The remaining notes are on the crystal's structure and ground state.", "r²SCAN puts Cu's and Ag's filled d levels too high, so such a compound's gap is typically 0.6 to 1.1 eV too narrow, and can close."], "caution": "Some of these results are doubtful; see the notes after them.", "values": {"unscreened_plasma_energy_of_free_electrons_eV": null, "polarisation_of_plasmon_and_onset": "none, as they are those of the mean ε", "lowest_plasmon_eV": null, "interband_onset_eV": 1.12, "reflectance_percent": {"450 nm": 39, "550 nm": 40, "633 nm": 45, "650 nm": 45}, "permittivity_at_633_nm": {"ε1": 10, "ε2": 15}, "dip_in_reflectance": {"wavelength_nm": 480, "reflectance_percent": 37}, "interband_ε2": {"0.5 eV": 0.0, "0.75 eV": 0.0, "1 eV": 0.07, "1.25 eV": 5.1, "1.5 eV": 20, "2 eV": 14, "3 eV": 11, "5 eV": 7.9}, "colour_CIELAB": {"L*": 70, "a*": 5, "b*": 2, "C*": 5}, "sunlight_absorbed_by_an_opaque_piece_percent": 57, "daylight_through_a_10_nm_film_percent": 34, "width_of_hyperbolic_range_eV": 0.0, "absorption_of_a_small_sphere_in_water_um2_per_um3": {"400 to 700 nm": 9.9, "700 to 1350 nm": 1.8}, "mean_interband_ε2_from_800_to_2500_nm": 4.2}, "structure": {"cell": {"a": 3.554, "c": 13.795}, "sites": [["Cu", "2b", "1/3", "2/3", 0], ["Nb", "2b", "1/3", "2/3", 0.2149], ["Se", "2b", "1/3", "2/3", 0.5928], ["Se", "2b", "1/3", "2/3", 0.8323]], "relaxed_in": "r²SCAN", "starting_structure": "a calculated one from the Alexandria database"}, "ground_state": {"method": "r²SCAN", "program": "dft", "energy_above_hull_meV_per_atom": 65, "magnetic_order": "none"}, "notes_on_the_results": {"notes": ["In this method it is a semimetal, whose few free carriers depend on how the Fermi level is smeared. Their plasma energy comes out about 0.4 eV, which is too rough to count as a value, and the plasmon gets none either.", "Up to 8 eV, the mean ε₂ of the transitions between bands has local peaks of 22 at 1.6 eV, 16 at 3.6 eV and 8.8 at 6.3 eV. It first reaches 1 at 1.12 eV.", "At 633 nm, depending on the polarisation, it reflects 48% across c and 40% along c, a contrast of 8 points.", "The absorption of a small sphere of it in water has no strong, clear peak between 0.5 and 5 eV, but rises to 51 μm² per μm³ by 5 eV. The sphere's plasmon needs ε₁ near −3.5 and a small ε₂.", "From 6.98 eV to 7.21 eV, ε₁ is negative for one polarisation and positive for another, and that is the widest of several such stretches. But to count as hyperbolic it has to be larger in size than ε₂ in both, and no such range is 0.05 eV wide. Within that stretch it comes nearest at 7.08 eV, where ε is 0.36 + 6.6i across c and −0.80 + 8.9i along c."]}, "run_times": {"this_property": ["r²SCAN single point with independent-particle optics (8 atoms, 576 k-points, 119 bands, k·p interpolation between the k-points): 80 s on 4 vCPUs (AMD EPYC)."]}}